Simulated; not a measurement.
{"formula": "CaLaBi6", "space_group": "P4/mmm", "property": "optical response and colour of a metal", "method": {"name": "r²SCAN+rVV10", "program": "dft", "known_error": "In our tests on 21 metals, its reflectance near 633 nm missed the measured one by 4 percentage points in the median, but by 19 to 28 in copper, TiN and AuAl₂, and in an earlier test by 38 in VN."}, "notes": ["The spectrum is that of independent particles, without local fields or spin–orbit coupling. The free electrons' damping isn't calculated, but taken as 0.1 eV. The transitions between bands are smeared by 0.1 eV, and their lifetimes, which would smooth peaks and dips, are left out.", "A reflectance is a flat surface's at normal incidence, and the colour is that of its mirror reflection in daylight. They and ε are means over polarisations. The film is free-standing and has that mean ε, and the sunlight is AM1.5G. The sphere is far smaller than the wavelength, and a value for a range is a mean over photon energy.", "r²SCAN+rVV10 misplaces the f levels of La, so the transitions from or to them are unreliable.", "The lowest plasmon is taken as the first energy at which ε₁ rises through zero with an ε₂ under 2, or under 5 if that zero is sharp. The strongest peak of energy loss can lie far higher. Over 8 eV ε₁ often grazes zero, so the plasmon can be many eV wide, and another zero could have counted. Its energy hasn't been tested against measurement."], "structure": {"cell": {"a": 4.929, "c": 10.043}, "sites": [["Ca", "1a", 0, 0, 0], ["La", "1b", 0, 0, 0.5], ["Bi", "1c", 0.5, 0.5, 0], ["Bi", "1d", 0.5, 0.5, 0.5], ["Bi", "4i", 0, 0.5, 0.2458]], "relaxed_in": "r²SCAN+rVV10", "starting_structure": "a calculated one from the Alexandria database"}, "values": {"unscreened_plasma_energy_of_free_electrons_eV": 6.16, "polarisation_of_plasmon_and_onset": "none, as they are those of the mean ε", "lowest_plasmon_eV": 13.42, "interband_onset_eV": null, "reflectance_percent": {"450 nm": 66, "550 nm": 69, "633 nm": 73, "650 nm": 73}, "permittivity_at_633_nm": {"ε1": -19, "ε2": 23}, "interband_ε2": {"0.5 eV": 67, "0.75 eV": 50, "1 eV": 37, "1.25 eV": 39, "1.5 eV": 35, "2 eV": 21, "3 eV": 12, "5 eV": 5.3}, "plasmonic_quality_−ε1/ε2_at_633_nm": 0.82, "colour_CIELAB": {"L*": 87, "a*": 2, "b*": 3, "C*": 4}, "sunlight_absorbed_by_an_opaque_piece_percent": 28, "daylight_through_a_10_nm_film_percent": 20, "width_of_hyperbolic_range_eV": 0.0, "absorption_of_a_small_sphere_in_water_um2_per_um3": {"400 to 700 nm": 13, "700 to 1350 nm": 3.3}, "mean_interband_ε2_from_800_to_2500_nm": 43}, "ground_state": {"method": "r²SCAN+rVV10", "program": "dft", "energy_above_hull_meV_per_atom": 39, "magnetic_order": "none"}, "notes_on_the_results": {"notes": ["With the transitions between bands, the lowest plasmon lies at 13.42 eV, where the mean ε₁ rises through zero and ε₂, with the free electrons' part, is 0.63.", "The mean ε₂ of the transitions between bands is already over 1 at 0.3 eV, the lowest energy that is looked at, so no onset is given. A clear window, in which it stays under 1 just above the plasmon, is looked for only where the plasmon lies under 5 eV.", "The absorption of a small sphere of it in water has no strong, clear peak between 0.5 and 5 eV, but rises to 101 μm² per μm³ by 5 eV. The sphere's plasmon needs ε₁ near −3.5 and a small ε₂.", "The remaining notes are on the crystal's structure and ground state.", "Spin–orbit coupling takes the ground state's density of states at the Fermi level from 0.48 to 0.60 per eV per atom."]}, "run_times": {"this_property": ["r²SCAN+rVV10 single point with independent-particle optics (8 atoms, 294 k-points, 147-point k-mesh for the optics, 141 bands, k·p interpolation between the k-points): 90 s on 4 vCPUs (AMD EPYC)."]}}